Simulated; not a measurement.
{"formula": "YFe2B6", "space_group": "Immm", "property": "magnetic moments under pressure", "method": {"name": "r²SCAN, from cells of slightly less and more volume with the shape and atoms relaxed, at 0 K", "program": "dft", "known_error": "In our tests of r²SCAN on three strongly magnetic metals, the net moment's fall with pressure was within 12% of the measured one in two of them, but three times too small in YFe₂, and in 29 crystals whose d ln m/d ln V was 1 or more, another meta-GGA found no magnetic order in half, and typically differed by a factor of two in the rest."}, "notes": ["The remaining notes are on the crystal's structure and ground state.", "r²SCAN puts the magnetic metals Cr, Fe and Co too low in energy beside many of their compounds, so one that has been made can seem unstable, most of all where that element is among its competing phases.", "r²SCAN can give a metal moments that are too large, or that the real one lacks, and can choose the wrong order."], "caution": "The crystal's structure or ground state is in some doubt; see the notes after the results.", "values": {"log_moment_slope_with_log_volume": 3.1, "hydrostatic_bulk_modulus_GPa": 210}, "structure": {"cell": {"a": 3.089, "b": 6.306, "c": 8.222}, "sites": [["Y", "2a", 0, 0, 0], ["Fe", "4j", 0.5, 0, 0.3429], ["B", "4h", 0, 0.1441, 0.5], ["B", "8l", 0, 0.2383, 0.3051]], "relaxed_in": "r²SCAN", "starting_structure": "a calculated one from the Alexandria database"}, "ground_state": {"method": "r²SCAN", "program": "dft", "energy_above_hull_meV_per_atom": 34, "magnetic_order": "antiferromagnetic"}, "notes_on_the_results": {"notes": ["With 2% less and more volume (steps of 0.02 in ln V), and the shape and atoms relaxed, in the same magnetic order, the pressure changes by +4.40 and −4.02 GPa, which is a bulk modulus of 210 GPa. Each 1% of volume changes a by 0.33%, b by 0.42% and c by 0.25%.", "The integral of the spin density's size, which is 0.42 μB per atom, changes by −6.15% when squeezed and by +6.23% when stretched, so d ln m/d ln V is 3.10.", "The remaining notes are on the crystal's structure and ground state.", "In its magnetic order, a distortion shifts atoms by up to 0.01 Å, which is averaged out in the structure that is given."]}, "run_times": {"this_property": ["r²SCAN relaxation in a fixed cell, 7 runs (18 atoms, 576 k-points, spin-polarised): from 37 s (3 steps) to 72 s (4 steps) on 16 vCPUs (AMD EPYC), summing to 6.0 min."]}}